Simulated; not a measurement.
{"material": "amorphous Zn₅₈Sn₄₂ oxide", "family": "amorphous oxide semiconductors", "design": {"base": "Zn", "second": "Sn", "second_percent": 42, "third": null, "third_percent": 0, "fourth": null, "fourth_percent": 0}, "nominal_atomic_percent": {"O": 58.68, "Sn": 17.36, "Zn": 23.97}, "method": "One cell of this glass, which learned potentials quenched from the melt and DFT then relaxed. One cell's values scatter about the glass's. Springs kept the hot anions from pairing. So fast a quench leaves more disorder than a real glass has, and the composition may really crystallise or unmix. VASP then calculated the cells in r²SCAN+rVV10 at one k-point, without spin. A cell counts as relaxed if no force is over 0.15 eV/Å. A learned potential proposes how the ions follow a strain or a field, and directions in which it slides are pinned. That can leave one cell's modulus a fifth too high. The moduli are Voigt's averages, an upper bound. Neighbours are counted within 1.32 times the cation's usual distance to its three nearest anions, and their means are over the cations. The mean bond length averages each kind of bond's median. The formation energy is from the elements' crystals and molecules, whose runs had their own cutoff and k-meshes, with no correction. The electrons' responses are plain r²SCAN's. The spectrum is of independent electrons on a finer mesh, with the empty bands raised by HSE06's shift. Tauc's line is fitted where α is 30,000 to 200,000 per cm, and no gap is given where it ends well below the cells' lowest transitions. The index is at 633 nm, from ε∞ in a finite field, with that spectrum's dispersion.", "check_against_measurements": {"summary": "Against measurements on dense films and bulk glasses of oxides and oxynitrides, this method's mean error, and its root-mean-square error in a change, were: density 1% low and 5% (45 cases); Young's modulus 18% low and 21% (29 cases); index 1% high and 3% (34 cases); dielectric constant κ 3% low and 37% (76 cases); Tauc gap 13% low and 23% (31 cases, and 1 with no value). Over amorphous materials of all sorts, they were 1% high and 2% for 50 bond lengths, and 1% high and 13% for 53 coordination numbers. No formation energy or thermal conductivity was compared.", "properties": {"density": {"bar": "met", "least_change_taken_as_resolved": "12%"}, "Young's modulus": {"bar": "missed, with an error in a change of 21% (23% among films), against a bar of 11% and 64% for predicting no change", "least_change_taken_as_resolved": "26%"}, "refractive index": {"bar": "missed, with an error in a change of 4.1% among films, against a bar of 3.5% and 19% for predicting no change", "least_change_taken_as_resolved": "7%"}, "dielectric constant κ": {"bar": "missed, with an error in a change of 37% (45% among films), against a bar of 15% and 90% for predicting no change", "least_change_taken_as_resolved": "57%"}, "mean bond length": {"bar": "missed, with an error in a change of 2.7% among films, against a bar of 2% and 22% for predicting no change", "least_change_taken_as_resolved": "4%"}, "mean coordination number": {"bar": "missed, with an error in a change of 13% (15% among films), against a bar of 10% and 69% for predicting no change", "least_change_taken_as_resolved": "17%"}}}, "atoms_in_the_cell": {"O": 58, "Sn": 17, "Zn": 24}, "density_g_per_cm3": 6.135, "youngs_modulus_gpa": 119.038, "mean_coordination": 5.0, "mean_bond_length_angstrom": 2.046, "formation_energy_ev_per_atom": -1.671, "bulk_modulus_gpa": 115.669, "shear_modulus_gpa": 44.802, "failures": [], "structure_from_the_learned_potential": {"cubic_cell_side_angstrom": 10.72, "positions_angstrom": {"O": [[10.457, 2.723, 10.091], [5.315, 4.341, 1.17], [5.138, 7.121, 1.992], [4.538, 3.955, 6.232], [6.095, 10.664, 5.969], [10.191, 10.088, 8.18], [7.148, 4.686, 3.927], [0.709, 9.136, 4.711], [7.517, 0.261, 8.709], [8.952, 1.213, 2.921], [6.935, 6.03, 9.603], [5.725, 2.46, 3.889], [2.72, 6.244, 6.388], [8.123, 2.513, 5.242], [2.037, 7.557, 9.027], [4.612, 4.096, 8.933], [9.232, 0.374, 0.154], [2.398, 8.113, 1.418], [5.006, 8.992, 9.023], [1.833, 1.717, 8.395], [4.1, 6.438, 10.198], [8.408, 3.548, 1.481], [6.358, 10.264, 3.222], [0.557, 1.332, 4.926], [1.768, 5.815, 3.963], [7.41, 5.11, 6.855], [2.107, 4.691, 9.259], [8.848, 10.247, 5.449], [0.781, 0.309, 2.312], [7.707, 3.317, 9.734], [3.384, 2.53, 0.715], [7.68, 6.653, 1.782], [0.667, 3.031, 2.017], [10.191, 7.171, 6.377], [3.743, 1.153, 6.174], [10.395, 6.734, 3.067], [6.456, 1.158, 0.818], [3.309, 0.217, 3.486], [4.373, 5.747, 4.247], [10.118, 4.133, 4.106], [3.591, 9.011, 6.36], [2.499, 5.217, 1.564], [10.001, 8.164, 10.504], [10.417, 5.702, 0.732], [4.603, 0.93, 8.893], [5.067, 6.671, 7.429], [7.251, 9.305, 0.225], [4.458, 9.808, 0.763], [6.475, 2.632, 7.291], [9.819, 2.468, 7.496], [8.173, 8.155, 8.09], [3.677, 8.284, 3.867], [6.37, 7.68, 4.899], [2.198, 10.249, 10.3], [9.065, 9.269, 2.607], [10.136, 5.212, 8.718], [1.458, 3.621, 6.437], [2.984, 3.15, 3.833]], "Sn": [[3.313, 6.097, 8.286], [3.276, 6.701, 2.679], [6.449, 3.76, 5.537], [9.413, 7.467, 1.56], [6.593, 4.389, 8.518], [4.941, 0.76, 4.507], [3.57, 4.393, 0.034], [0.604, 3.482, 8.419], [7.856, 10.688, 1.72], [5.856, 10.593, 10.072], [8.497, 3.229, 3.379], [3.337, 8.464, 10.335], [10.238, 10.544, 3.916], [2.886, 4.562, 5.229], [8.804, 9.481, 9.51], [0.533, 4.931, 2.493], [4.489, 7.369, 5.594]], "Zn": [[8.853, 1.792, 9.163], [0.399, 6.631, 9.711], [1.886, 1.613, 6.344], [5.117, 9.01, 2.434], [3.048, 1.309, 10.051], [4.42, 3.208, 2.555], [7.675, 1.031, 6.666], [0.426, 7.135, 4.794], [6.714, 3.063, 0.702], [10.196, 2.927, 5.67], [4.489, 2.45, 7.578], [2.352, 10.068, 1.781], [2.535, 9.61, 4.839], [9.739, 8.957, 6.661], [0.999, 10.712, 8.919], [6.164, 6.215, 0.609], [6.387, 7.594, 8.515], [1.665, 1.888, 3.264], [7.226, 9.359, 4.889], [10.526, 1.629, 1.026], [4.591, 10.282, 7.353], [6.633, 6.466, 3.402], [9.312, 4.335, 10.564], [8.976, 6.186, 7.396]]}}, "structure_relaxed_by_dft": {"cubic_cell_side_angstrom": 10.691, "positions_angstrom": {"O": [[10.449, 2.713, 10.07], [5.301, 4.337, 1.168], [5.126, 7.102, 1.98], [4.521, 3.949, 6.222], [6.076, 10.631, 5.967], [10.153, 10.077, 8.143], [7.126, 4.675, 3.907], [0.679, 9.123, 4.758], [7.478, 0.249, 8.687], [8.927, 1.221, 2.905], [6.93, 6.005, 9.568], [5.714, 2.45, 3.878], [2.695, 6.236, 6.364], [8.115, 2.514, 5.221], [2.023, 7.543, 8.99], [4.601, 4.074, 8.917], [9.206, 0.366, 0.149], [2.381, 8.076, 1.41], [4.984, 8.957, 9.007], [1.835, 1.716, 8.372], [4.088, 6.422, 10.167], [8.382, 3.557, 1.465], [6.347, 10.243, 3.224], [0.543, 1.337, 4.909], [1.773, 5.79, 3.953], [7.384, 5.101, 6.822], [2.104, 4.672, 9.228], [8.822, 10.236, 5.441], [0.781, 0.288, 2.306], [7.691, 3.298, 9.699], [3.376, 2.521, 0.74], [7.675, 6.639, 1.78], [0.653, 3.012, 2.033], [10.179, 7.134, 6.375], [3.725, 1.151, 6.154], [10.428, 6.759, 3.038], [6.426, 1.154, 0.827], [3.29, 0.228, 3.478], [4.373, 5.727, 4.237], [10.089, 4.165, 4.09], [3.578, 8.994, 6.348], [2.491, 5.198, 1.551], [9.978, 8.152, 10.461], [10.392, 5.69, 0.719], [4.581, 0.931, 8.888], [5.048, 6.642, 7.403], [7.225, 9.269, 0.234], [4.434, 9.785, 0.777], [6.452, 2.613, 7.264], [9.781, 2.443, 7.478], [8.148, 8.122, 8.058], [3.652, 8.27, 3.855], [6.347, 7.661, 4.884], [2.184, 10.217, 10.277], [9.044, 9.249, 2.602], [10.107, 5.189, 8.686], [1.44, 3.615, 6.414], [2.98, 3.142, 3.823]], "Sn": [[3.294, 6.08, 8.26], [3.271, 6.678, 2.668], [6.432, 3.747, 5.516], [9.403, 7.458, 1.548], [6.575, 4.366, 8.486], [4.935, 0.751, 4.5], [3.565, 4.379, 0.032], [0.598, 3.469, 8.391], [7.833, 10.661, 1.719], [5.829, 10.558, 10.053], [8.484, 3.234, 3.359], [3.319, 8.435, 10.309], [10.203, 10.524, 3.905], [2.876, 4.546, 5.218], [8.77, 9.452, 9.47], [0.541, 4.919, 2.474], [4.471, 7.355, 5.579]], "Zn": [[8.835, 1.771, 9.151], [0.394, 6.615, 9.676], [1.869, 1.598, 6.322], [5.111, 8.988, 2.442], [3.022, 1.311, 10.038], [4.409, 3.187, 2.538], [7.689, 1.019, 6.644], [0.442, 7.088, 4.799], [6.691, 3.056, 0.691], [10.162, 2.941, 5.654], [4.461, 2.437, 7.567], [2.371, 10.038, 1.784], [2.507, 9.592, 4.83], [9.779, 8.942, 6.612], [0.99, 10.684, 8.899], [6.165, 6.202, 0.603], [6.364, 7.57, 8.485], [1.682, 1.866, 3.255], [7.213, 9.328, 4.896], [10.523, 1.601, 1.017], [4.571, 10.266, 7.346], [6.606, 6.447, 3.386], [9.281, 4.328, 10.521], [8.925, 6.194, 7.389]]}}, "run_times": ["melt and quench on the learned potential PET-MAD-S 1.6 (with VASP's single points, to correct its pressure), 6 runs (99 to 102 atoms): 2,045 to 4,440 s each on 16 vCPUs (AMD EPYC, Intel Xeon).", "r²SCAN+rVV10 relaxation in VASP, 6 runs (99 to 102 atoms): 900 to 1,760 s each on 16 vCPUs (AMD EPYC).", "r²SCAN response to a field in VASP, 4 runs (99 to 102 atoms): 1,688 to 4,333 s each on 16 vCPUs (AMD EPYC, Intel Xeon).", "r²SCAN+rVV10 force constants in VASP, 4 runs (99 to 102 atoms): 1,929 to 3,248 s each on 16 vCPUs (AMD EPYC, Intel Xeon).", "r²SCAN+rVV10 elastic constants in VASP, 6 runs (99 to 102 atoms): 2,165 to 4,406 s each on 16 vCPUs (AMD EPYC, Intel Xeon).", "HSE06 levels in VASP, 4 runs (99 to 102 atoms): 207 to 465 s each on 16 vCPUs (AMD EPYC, Intel Xeon).", "r²SCAN optical spectrum in VASP, 4 runs (99 to 102 atoms): 1,574 to 3,528 s each on 16 vCPUs (AMD EPYC)."]}